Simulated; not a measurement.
{"formula": "Ba3In3Sn8", "space_group": "Immm", "property": "orbital make-up of the electronic states", "method": {"name": "r²SCAN, with Löwdin's projections of the states", "program": "our DFT code", "known_error": "In our tests on 61 crystals, our DFT code and VASP agreed within 0.05 eV on a centre and 1 point on a share nine times in ten, but another choice of orbitals often changes a share by 10 to 60% of itself, and typically moves a centre by 0.1 eV, or by 0.3 for an early metal's d and 0.7 for a metal's p."}, "notes": ["Our DFT code projects the states on free atoms' orbitals, made orthogonal by Löwdin's method, and our own script averages over energy, so counts and shares are approximate.", "A shell's centre is the mean energy of the middle 80% of its filled states, over all its element's atoms, and its marks are the means around their 10% and 90% points. Its count includes its share of the bonds, so a formally empty shell has one too.", "Energies are from the Fermi level, and states are counted down to −17 eV. A shell may have gaps between its marks, so its centre is a mean and needn't be a level. Weight in a distant band can pull a mark far out, and the centre too.", "Densities of states are of both spins, and are converged to about 5%, except beside narrow peaks and in dips. Those at the Fermi level are averaged over about 0.1 eV, so beside a steep edge they take in its tail.", "The rest of the states lies in shells that aren't named, such as most elements' outer s, or in no orbital, as between the atoms. Most metals' empty p shells aren't projected on, so their neighbours' counts and shares take in part of that weight.", "The empty d shell of Ba is projected on for the shares, and not for the counts.", "The d shell of Ba is wide enough to take in part of the neighbours' states, so its weight at the Fermi level can be too high.", "These states are calculated without spin–orbit coupling, which would split Ba 5p, In 5p and Sn 5p.", "The remaining notes are on the crystal's structure and ground state.", "r²SCAN puts grey tin, the reference for Sn, about 0.1 eV per atom too far below white tin, the metal (against the real difference in Mehl et al., arXiv:2010.07168). So a metal's formation energy can be about 0.1 eV too high for each Sn atom, as our fit to measured intermetallics also finds, with a wide scatter. That changes its energy above the hull only where elemental Sn is a competing phase."], "values": {"filled_shells": {"Ba 5p": {"electrons_per_atom": 6.0, "centre_eV": -14.38, "lower_mark_eV": -14.6, "upper_mark_eV": -14.1}, "In 5s": {"electrons_per_atom": 1.4, "centre_eV": -4.72, "lower_mark_eV": -8.3, "upper_mark_eV": -1.1}, "In 5p": {"electrons_per_atom": 1.9, "centre_eV": -3.29, "lower_mark_eV": -8.6, "upper_mark_eV": -0.6}, "Sn 5s": {"electrons_per_atom": 1.6, "centre_eV": -7.06, "lower_mark_eV": -9.6, "upper_mark_eV": -2.1}, "Sn 5p": {"electrons_per_atom": 2.7, "centre_eV": -2.89, "lower_mark_eV": -7.4, "upper_mark_eV": -0.6}}, "states_at_the_fermi_level_per_eV_per_atom": 0.37, "mean_states_per_eV_per_atom_in_ranges_from_the_fermi_level": {"−1.5 to 0 eV": 0.45, "−0.3 to 0 eV": 0.46, "0 to 0.3 eV": 0.42, "0 to 1.5 eV": 0.57}, "shares_at_the_fermi_level_percent": {"Sn 5p": 48, "Ba 5d": 18, "In 5p": 13, "Sn 5s": 10, "In 5s": 6, "the rest": 5}, "states_at_the_fermi_level_per_eV_per_atom_of_its_element": {"Ba 5d": 0.31, "In 5s": 0.11, "In 5p": 0.22, "Sn 5s": 0.068, "Sn 5p": 0.31}}, "structure": {"cell": {"a": 5.196, "b": 11.633, "c": 14.73}, "sites": [["Ba", "2a", 0, 0, 0], ["Ba", "4i", 0, 0, 0.3061], ["In", "2d", 0.5, 0, 0.5], ["In", "4h", 0, 0.1868, 0.5], ["Sn", "8l", 0, 0.2773, 0.1489], ["Sn", "8l", 0, 0.3612, 0.3467]], "relaxed_in": "r²SCAN", "starting_structure": "a calculated one from the Alexandria database"}, "ground_state": {"method": "r²SCAN", "program": "our DFT code", "energy_above_hull_meV_per_atom": 91, "magnetic_order": "none"}, "notes_on_the_results": {"notes": ["Within 1.5 eV of the Fermi level the density of states, per eV and atom and averaged over about 0.1 eV, is highest (0.74) at +1.20 eV. Within 1.5 eV of the Fermi level it is lowest (0.34) at −1.35 eV."]}, "run_times": {"this_property": ["Our DFT code, r²SCAN single point with density of states, 2 runs (14 atoms, 8×8×8 k-mesh, 14×14×14 k-mesh for the density of states): 2.9 to 4.0 min each on 16 vCPUs.", "Of these, the runs added for the analysis of the shells (methods run: r²SCAN) used 47 vCPU-minutes.", "Of these, the runs added for the analysis of the Fermi level (methods run: r²SCAN) used 63 vCPU-minutes.", "A calculation may also rest on runs that weren't added for it."]}}